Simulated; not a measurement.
{"formula": "Zn3Mn3(AsO4)4", "space_group": "P2_1/c", "property": "orbital make-up of the electronic states", "method": {"name": "r²SCAN+U (U = 1.7 eV on Mn), with Löwdin's projections of the states", "program": "our DFT code", "known_error": "In our tests on eleven compounds of Cr to Ni, VASP's U, which acts on other orbitals than our DFT code's, gave the d states 1 to 9 points more of the valence edge, in one made the lowest empty state another band's, and moved the d states' centre up by up to 0.4 eV and the anion's p down by up to 0.6 in the five where those were compared, while another choice of orbitals often changes a share by 10 to 60% of itself."}, "notes": ["Our DFT code projects the states on free atoms' orbitals, made orthogonal by Löwdin's method, and our own script averages over energy, so counts and shares are approximate.", "A shell's centre is the mean energy of the middle 80% of its filled states, over all its element's atoms, and its marks are the means around their 10% and 90% points. Its count includes its share of the bonds, so a formally empty shell has one too.", "What a shell has below the lowest energy that is counted, as in the 2s bands of N, O and F, is left out, so its count can be short.", "In our tests against measurement (in arXiv:1505.05245 and arXiv:2007.11150), r²SCAN put the d states of Zn and Cd 1.6 to 3.2 eV too high.", "Energies are from the valence-band top, and states are counted down to −12 eV, or −17 for Zn 3d and As 4s. A shell may have gaps between its marks, so its centre is a mean and needn't be a level. Weight in a distant band can pull a mark far out, and the centre too.", "The U lowers the filled states of the shell that it acts on and raises the empty ones, so these figures depend on its size.", "The shares of the highest filled and the lowest empty state are means over any states that are degenerate with them. Those within 0.3 eV can differ, since a flatter band nearby can outweigh that state.", "The remaining notes are on the crystal's structure and ground state.", "In our tests on oxides of divalent Mn or Ni, the gap in r²SCAN with a U was mostly too narrow, by up to 1.8 eV.", "r²SCAN+U can choose the wrong magnetic order, or give one to a crystal that really has none."], "caution": "Some of these results are doubtful; see the notes after them.", "values": {"filled_shells": {"Zn 3d": {"electrons_per_atom": 9.9, "centre_eV": -5.13, "lower_mark_eV": -6.5, "upper_mark_eV": -3.1}, "Mn 3d": {"electrons_per_atom": 5.2, "centre_eV": -2.51, "lower_mark_eV": -5.0, "upper_mark_eV": -0.5}, "As 4s": {"electrons_per_atom": 0.5, "centre_eV": -9.77, "lower_mark_eV": -10.1, "upper_mark_eV": -7.1}, "As 4p": {"electrons_per_atom": 1.2, "centre_eV": -5.86, "lower_mark_eV": -7.1, "upper_mark_eV": -3.0}, "O 2p": {"electrons_per_atom": 5.1, "centre_eV": -3.73, "lower_mark_eV": -7.2, "upper_mark_eV": -1.6}}, "shares_within_0.3_eV_of_the_valence_band_top_percent": {"Mn 3d": 51, "O 2p": 42, "As 4p": 1, "Zn 3d": 1, "the rest": 4}, "shares_within_0.3_eV_of_the_conduction_band_bottom_percent": {"As 4s": 16, "O 2p": 13, "Mn 3d": 1, "As 4p": 1, "the rest": 69}, "shares_of_the_highest_filled_state_percent": {"Mn 3d": 51, "O 2p": 44, "As 4p": 1, "Zn 3d": 1, "the rest": 4}, "shares_of_the_lowest_empty_state_percent": {"As 4s": 16, "O 2p": 10, "Mn 3d": 1, "the rest": 72}}, "structure": {"cell": {"a": 8.439, "b": 5.286, "c": 15.87, "beta": 109.5}, "sites": [["Zn", "2a", 0, 0, 0], ["Zn", "4e", 0.2867, 0.0887, 0.2774], ["Mn", "2d", 0.5, 0, 0.5], ["Mn", "4e", 0.2118, 0.5317, 0.3775], ["As", "4e", 0.0323, -0.0017, 0.6437], ["As", "4e", 0.4149, 0.5201, 0.6084], ["O", "4e", 0.0089, 0.6838, 0.6224], ["O", "4e", 0.0822, 0.1807, 0.5713], ["O", "4e", 0.1579, 0.5862, 0.8462], ["O", "4e", 0.1787, 0.0686, 0.745], ["O", "4e", 0.2532, 0.5935, 0.5151], ["O", "4e", 0.3831, 0.5845, 0.7037], ["O", "4e", 0.4266, 0.2291, 0.8943], ["O", "4e", 0.4942, 0.7416, 0.8985]], "relaxed_in": "r²SCAN+U (U = 1.7 eV on Mn)", "starting_structure": "a calculated one from the Materials Project"}, "ground_state": {"method": "r²SCAN+U", "program": "our DFT code", "energy_above_hull_meV_per_atom": 37, "magnetic_order": "antiferromagnetic"}, "notes_on_the_results": {"notes": ["The rest of the states lies in shells that aren't named, such as most elements' outer s, or in no orbital, as between the atoms. At the conduction-band bottom it is so large that the named shells are a poor description. Most metals' empty p shells aren't projected on, so their neighbours' counts and shares take in part of that weight."]}, "run_times": {"this_property": ["Our DFT code, r²SCAN+U single point with density of states (104 atoms, 3×3×3 k-mesh, 168-point k-mesh for the density of states, spin-polarised): 2.1 h on 16 vCPUs (Intel Xeon)."]}}